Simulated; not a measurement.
{"series": "Mn in the voids of amorphous equal alloys of Zr", "what_changes": "the other metal", "about": "These values are gathered from the members' own records, and the series may have further members that aren't given here. A pair of members is compared in the methods that have both. The methods disagree on it if two put it in opposite orders, each by more than any stated margin, and it's otherwise too close to tell if one is within that margin. Signs are counted likewise. A percentage is null where the mean size is within the margin. Agreement between methods doesn't show that they're right.", "quantities": [{"quantity": "the mean solution energy of an extra atom that was put into a void, against its element, in eV", "methods_and_checks": ["Plane-wave PAW DFT, on paths that a learned potential proposed, in cells of 100 to 120 atoms that learned potentials quenched. The other methods are single points on them, and PBEsol's and RPBE's are scaled to their own volumes. This missed its check. In 16 scored cases in glasses of metals alone, the main method's mean barrier was on average 48% from the measured activation energy of diffusion (Hahn et al., 1987; Dörner and Mehrer, 1991; Sharma et al., 1994; Faupel et al., 2003; Rigoni et al., 2024), and too low in all, where our mark was 20%. So these single hops' barriers and rates shouldn't be taken for those of long-range diffusion. Changes between guests in one glass were off by a mean of 0.18 eV, or 65% of their measured size, and 8 of the 8 over 0.3 eV had the right sign. Ag's mean barrier in CuZr was 32% over a doubtful measurement that we had set aside beforehand. No solution energy was checked. Sites differ, so in nitrides and carbides a case's mean solution energy has a standard error of about 0.24 eV (34% of its typical size), and its mean barrier one of 0.23 eV (18%). In other hosts those are 0.16 eV (26%) and 0.18 eV (16%)."], "members": [{"member": "amorphous Co₅₀Zr₅₀"}, {"member": "amorphous Ni₅₀Zr₅₀"}, {"member": "amorphous Cu₅₀Zr₅₀"}, {"member": "amorphous Ru₅₀Zr₅₀"}]}, {"quantity": "the mean barrier of the lowest single hop that was found from where it came to rest, in eV", "methods_and_checks": ["Plane-wave PAW DFT, on paths that a learned potential proposed, in cells of 100 to 120 atoms that learned potentials quenched. The other methods are single points on them, and PBEsol's and RPBE's are scaled to their own volumes. This missed its check. In 16 scored cases in glasses of metals alone, the main method's mean barrier was on average 48% from the measured activation energy of diffusion (Hahn et al., 1987; Dörner and Mehrer, 1991; Sharma et al., 1994; Faupel et al., 2003; Rigoni et al., 2024), and too low in all, where our mark was 20%. So these single hops' barriers and rates shouldn't be taken for those of long-range diffusion. Changes between guests in one glass were off by a mean of 0.18 eV, or 65% of their measured size, and 8 of the 8 over 0.3 eV had the right sign. Ag's mean barrier in CuZr was 32% over a doubtful measurement that we had set aside beforehand. No solution energy was checked. Sites differ, so in nitrides and carbides a case's mean solution energy has a standard error of about 0.24 eV (34% of its typical size), and its mean barrier one of 0.23 eV (18%). In other hosts those are 0.16 eV (26%) and 0.18 eV (16%)."], "members": [{"member": "amorphous Co₅₀Zr₅₀"}, {"member": "amorphous Ni₅₀Zr₅₀"}, {"member": "amorphous Cu₅₀Zr₅₀"}, {"member": "amorphous Ru₅₀Zr₅₀"}]}, {"quantity": "the mean energy at that hop's top, against the guest's element, in eV", "methods_and_checks": ["Plane-wave PAW DFT, on paths that a learned potential proposed, in cells of 100 to 120 atoms that learned potentials quenched. The other methods are single points on them, and PBEsol's and RPBE's are scaled to their own volumes. This missed its check. In 16 scored cases in glasses of metals alone, the main method's mean barrier was on average 48% from the measured activation energy of diffusion (Hahn et al., 1987; Dörner and Mehrer, 1991; Sharma et al., 1994; Faupel et al., 2003; Rigoni et al., 2024), and too low in all, where our mark was 20%. So these single hops' barriers and rates shouldn't be taken for those of long-range diffusion. Changes between guests in one glass were off by a mean of 0.18 eV, or 65% of their measured size, and 8 of the 8 over 0.3 eV had the right sign. Ag's mean barrier in CuZr was 32% over a doubtful measurement that we had set aside beforehand. No solution energy was checked. Sites differ, so in nitrides and carbides a case's mean solution energy has a standard error of about 0.24 eV (34% of its typical size), and its mean barrier one of 0.23 eV (18%). In other hosts those are 0.16 eV (26%) and 0.18 eV (16%)."], "members": [{"member": "amorphous Co₅₀Zr₅₀"}, {"member": "amorphous Ni₅₀Zr₅₀"}, {"member": "amorphous Cu₅₀Zr₅₀"}, {"member": "amorphous Ru₅₀Zr₅₀"}]}]}